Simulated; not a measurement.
{"material": "Al on GaSb(001)", "family": "semiconductors under one contact", "design": {"semiconductor": "GaSb", "face": "(001)", "contact": "Al"}, "name": "Al on GaSb(001)", "semiconductor": "GaSb", "semiconductor_face": "(001)", "contact": "Al", "contact_structure": "fcc", "contact_space_group": "Fm-3m", "spin": "none, so any magnetic order is left out", "terminating_element": null, "segregated_element": null, "method": "Periodic cells of alternating semiconductor and contact, each with two interfaces and its own orientation of the contact, which takes the strain. The learned potential PET-MAD chose each cell's endings and arrangement. Our DFT code then relaxed all but the semiconductor's middle in r²SCAN (PAW, 480 eV). A barrier joins r²SCAN's Fermi level to the bulk's HSE06 band edges through the electrostatic potential in that middle, with spin–orbit coupling in the valence edge. It and the interface energy are means of the cell's two interfaces. The interface energy is against the bulk semiconductor and the strained contact, whose strain energy is the learned potential's, at the chemical potentials given, which are in the middle of any range that is left free, and against the pure element for any added atoms. That with no reservoir has each cell at the potentials that favour it least, of those that the two crystals allow. A relaxation has settled once its forces are under 0.12 eV/Å and the next step promises under 0.03 eV, or once they are under 0.35 eV/Å and two steps have gained under 0.03 eV.", "check_against_measurements": {"summary": "The calculated electron barriers were compared with 84 published values, for cleanly laid metals and a few silicides on 16 semiconductors, and their difference between two semiconductors under one contact was 0.42 eV off (root mean square), or 0.38 eV without two partly finished cases. Diamond, SiC, GaN and ZnO were then set aside, as their barriers had been 0.6 to 1.2 eV off in separate checks of changing the contact, and on the other eleven it was 0.30 eV off, against 0.58 eV for predicting none, with barriers that were 0.16 eV too low on average, and nearly 0.4 eV on ZnS, ZnTe and CdTe. The difference between two contacts on one III–V crystal was worse than predicting none, and so was that between two nitrides or other such compounds on Si or Ge. On Ge, counting a later comparison, six of the seven contacts that were calculated under 0.35 eV measure 0.49 to 0.60. The ordered alloys, InAs, GaSb, AlSb, AlP, BP, BAs, BeTe, CdSe, the polar faces of CdS, compound contacts on any of these but Si and Ge, hole barriers, interface energies and the effect of changing the face are unchecked.", "properties": {"electron barrier": {"bar": "missed, with an error in a change of 0.42 eV, against a bar of 0.40 and 1.50 for predicting no change, once two partly finished cases are counted", "least_change_taken_as_resolved": "0.45 eV"}}, "failed": {"a barrier's change between two contacts on one III–V crystal": "an error in a change of 0.22 eV, against a bar of 0.40 and 0.17 for predicting no change", "a barrier's change between two nitrides or other such compounds on Si or Ge": "an error in a change of 0.36 eV, against a bar of 0.40 and 0.26 for predicting no change"}}, "notes": ["every interface is clean and at 0 K; the search lets the outer 3 to 4 Å of each crystal mix, which for a reactive metal can take up most or all of the contact, as that may be only 11 Å thick", "the search is short and can miss the lowest arrangement, and the barriers have no image lowering or band bending", "the k-mesh is shifted to leave out the zone's centre, so states at a band's very edge aren't sampled; a negative barrier means that the Fermi level lies in the band, and its size is rough", "VASP supplied the band edges' small steps from the k-mesh to the true extrema, and the spin–orbit shift"], "caution": "Some of these results are doubtful; see the notes after them.", "electron_barrier_eV": 0.35, "hole_barrier_eV": 0.18, "hse06_band_gap_eV": 0.54, "interface_energy_J_per_m2": 0.85, "interface_energy_with_no_reservoir_J_per_m2": 0.94, "values_are": "means over the cells", "cells_without_a_result": 0, "barrier_standard_error_eV": 0.1, "barrier_standard_error_is": "from the 0.14 eV by which such a contact's cells usually scatter", "chemical_potentials_against_the_elements_eV": {"Ga": -0.23, "Sb": -0.23, "Al": 0.0}, "cells": [{"contact_face": "(100)", "contact_strains_percent": [2.4, 2.4], "area_angstrom2": 75.2, "formula": "Al55Ga33Sb36", "electron_barrier_eV": 0.28, "hole_barrier_eV": 0.26, "interface_energy_J_per_m2": 0.85, "k_mesh": [4, 4, 1], "largest_force_eV_per_angstrom": 0.057, "relaxation_settled": true, "thickest_mixed_layer_angstrom": 0.0, "contact_atoms": 55, "contact_atoms_over_3.6_angstrom_from_the_semiconductors": 43, "structure_from_the_learned_potential": {"lattice_angstrom": [[8.672, 0.0, 0.0], [0.0, 8.672, 0.0], [-2.899, 0.102, 39.816]], "species": ["Al", "Al", "Al", "Al", "Al", "Al", "Al", "Al", "Al", "Al", "Al", "Al", "Al", "Al", "Sb", "Sb", "Sb", "Sb", "Ga", "Ga", "Ga", "Ga", "Sb", "Sb", "Sb", "Sb", "Ga", "Ga", "Ga", "Ga", "Sb", "Sb", "Sb", "Sb", "Ga", "Ga", "Ga", "Ga", "Sb", "Sb", "Sb", "Sb", "Ga", "Ga", "Ga", "Ga", "Sb", "Sb", "Sb", "Sb", "Ga", "Ga", "Ga", "Ga", "Sb", "Sb", "Sb", "Sb", "Ga", "Ga", "Ga", "Ga", "Sb", "Sb", "Sb", "Sb", "Ga", "Ga", "Ga", "Ga", "Sb", "Sb", "Sb", "Sb", "Ga", "Ga", "Ga", "Ga", "Sb", "Sb", "Sb", "Sb", "Al", "Ga", "Al", "Al", "Al", "Al", "Al", "Al", "Al", "Al", "Al", "Al", "Al", "Al", "Al", "Al", "Al", "Al", "Al", "Al", "Al", "Al", "Al", "Al", "Al", "Al", "Al", "Al", "Al", "Al", "Al", "Al", "Al", "Al", "Al", "Al", "Al", "Al", "Al", "Al", "Al", "Al"], "cartesian_positions_angstrom": [[5.067, 4.24, -16.804], [7.962, 4.238, -16.793], [2.185, 1.482, -16.743], [2.184, 7.175, -16.74], [7.981, 7.243, -16.734], [2.181, 4.32, -16.713], [5.053, 7.244, -16.733], [5.091, 1.386, -16.704], [7.949, 1.387, -16.702], [6.518, 5.71, -15.028], [3.626, 0.019, -14.784], [0.738, 0.012, -14.786], [3.719, 4.333, -14.499], [0.645, 4.33, -14.494], [0.092, 2.104, -13.113], [4.257, 2.112, -13.11], [4.304, 6.585, -13.116], [0.032, 6.58, -13.116], [6.509, 2.162, -11.649], [6.503, 6.533, -11.526], [2.173, 2.144, -11.466], [2.17, 6.514, -11.454], [6.507, 4.319, -10.045], [6.506, 0.04, -10.008], [2.17, 4.326, -9.956], [2.17, 8.674, -9.919], [4.356, 4.337, -8.455], [8.656, 4.338, -8.454], [4.357, 0.004, -8.43], [8.654, 0.005, -8.43], [4.348, 6.501, -6.908], [4.344, 2.175, -6.905], [-0.011, 6.502, -6.907], [-0.007, 2.176, -6.905], [6.504, 2.168, -5.366], [6.504, 6.504, -5.366], [2.168, 2.168, -5.366], [2.168, 6.504, -5.366], [6.504, 4.336, -3.833], [6.504, 8.672, -3.833], [2.168, 4.336, -3.833], [2.168, 8.672, -3.833], [0.0, 0.0, -2.3], [0.0, 4.336, -2.3], [4.336, 0.0, -2.3], [4.336, 4.336, -2.3], [0.0, 2.168, -0.766], [0.0, 6.504, -0.766], [4.336, 2.168, -0.766], [4.336, 6.504, -0.766], [2.168, 6.504, 0.766], [2.168, 2.168, 0.766], [6.504, 6.504, 0.766], [6.504, 2.168, 0.766], [2.168, 8.672, 2.3], [2.168, 4.336, 2.3], [6.504, 8.672, 2.3], [6.504, 4.336, 2.3], [4.336, 4.336, 3.833], [4.336, 0.0, 3.833], [0.0, 4.336, 3.833], [0.0, 0.0, 3.833], [4.336, 6.504, 5.366], [4.336, 2.168, 5.366], [0.0, 6.504, 5.366], [0.0, 2.168, 5.366], [6.504, 2.159, 6.891], [6.504, 6.51, 6.898], [2.168, 2.153, 6.906], [2.168, 6.516, 6.909], [6.502, 4.329, 8.413], [2.166, 4.331, 8.425], [6.506, 0.005, 8.452], [2.17, 0.001, 8.489], [4.336, 4.324, 9.945], [8.667, 4.328, 9.944], [8.659, 0.008, 10.026], [4.353, 0.008, 10.025], [4.412, 6.462, 11.589], [8.595, 6.464, 11.594], [8.619, 2.213, 11.625], [4.389, 2.211, 11.629], [2.17, 5.87, 12.99], [2.166, 3.038, 13.004], [6.501, 5.775, 13.283], [6.506, 2.95, 13.284], [3.506, 0.034, 13.431], [0.823, 0.036, 13.433], [5.075, 7.264, 15.181], [7.932, 7.264, 15.187], [5.072, 1.504, 15.196], [7.934, 1.508, 15.199], [2.169, 4.408, 15.273], [7.997, 4.39, 15.257], [5.015, 4.388, 15.254], [2.166, 1.581, 15.301], [2.165, 7.207, 15.352], [0.703, 5.842, 17.236], [0.71, 2.948, 17.217], [0.71, 0.06, 17.198], [6.505, 5.831, 17.209], [6.505, 2.962, 17.206], [6.505, 0.052, 17.112], [3.639, 5.848, 17.231], [3.629, 2.946, 17.211], [3.628, 0.058, 17.197], [7.936, 4.398, 19.191], [7.94, 1.489, 19.15], [7.94, 7.298, 19.163], [5.071, 4.396, 19.178], [5.074, 1.49, 19.15], [5.075, 7.305, 19.168], [2.177, 4.394, 19.152], [2.17, 1.491, 19.152], [2.169, 7.303, 19.171], [6.506, 2.943, 21.123], [6.518, 0.081, 21.128], [6.499, 5.846, 21.146], [3.619, 2.923, 21.094], [3.617, 0.066, 21.149], [3.618, 5.85, 21.117], [0.729, 2.942, 21.104], [0.713, 0.082, 21.123], [0.734, 5.847, 21.131]]}, "structure_relaxed_in_r2scan": {"lattice_angstrom": [[8.672, 0.0, 0.0], [0.0, 8.672, 0.0], [-2.776, 0.145, 39.771]], "species": ["Al", "Al", "Al", "Al", "Al", "Al", "Al", "Al", "Al", "Al", "Al", "Al", "Al", "Al", "Sb", "Sb", "Sb", "Sb", "Ga", "Ga", "Ga", "Ga", "Sb", "Sb", "Sb", "Sb", "Ga", "Ga", "Ga", "Ga", "Sb", "Sb", "Sb", "Sb", "Ga", "Ga", "Ga", "Ga", "Sb", "Sb", "Sb", "Sb", "Ga", "Ga", "Ga", "Ga", "Sb", "Sb", "Sb", "Sb", "Ga", "Ga", "Ga", "Ga", "Sb", "Sb", "Sb", "Sb", "Ga", "Ga", "Ga", "Ga", "Sb", "Sb", "Sb", "Sb", "Ga", "Ga", "Ga", "Ga", "Sb", "Sb", "Sb", "Sb", "Ga", "Ga", "Ga", "Ga", "Sb", "Sb", "Sb", "Sb", "Al", "Ga", "Al", "Al", "Al", "Al", "Al", "Al", "Al", "Al", "Al", "Al", "Al", "Al", "Al", "Al", "Al", "Al", "Al", "Al", "Al", "Al", "Al", "Al", "Al", "Al", "Al", "Al", "Al", "Al", "Al", "Al", "Al", "Al", "Al", "Al", "Al", "Al", "Al", "Al", "Al", "Al"], "cartesian_positions_angstrom": [[4.998, 4.21, -16.918], [7.891, 4.193, -16.878], [2.129, 1.42, -16.777], [2.128, 7.152, -16.749], [7.92, 7.218, -16.766], [2.117, 4.269, -16.689], [4.974, 7.218, -16.786], [4.996, 1.33, -16.81], [7.909, 1.326, -16.794], [6.46, 5.619, -15.117], [3.593, 0.028, -14.814], [0.713, 0.025, -14.822], [3.828, 4.35, -14.55], [0.418, 4.34, -14.546], [0.102, 2.104, -13.107], [4.28, 2.112, -13.125], [4.318, 6.609, -13.114], [0.11, 6.6, -13.107], [6.521, 2.155, -11.636], [6.544, 6.544, -11.554], [2.196, 2.168, -11.475], [2.204, 6.511, -11.427], [6.526, 4.326, -10.057], [6.527, 0.034, -10.003], [2.188, 4.327, -9.942], [2.195, 8.692, -9.923], [4.382, 4.339, -8.458], [8.662, 4.341, -8.456], [4.376, 0.008, -8.429], [8.676, 0.01, -8.432], [4.351, 6.502, -6.907], [4.35, 2.179, -6.902], [-0.008, 6.505, -6.907], [-0.004, 2.179, -6.902], [6.504, 2.168, -5.366], [6.504, 6.504, -5.366], [2.168, 2.168, -5.366], [2.168, 6.504, -5.366], [6.504, 4.336, -3.833], [6.504, 8.672, -3.833], [2.168, 4.336, -3.833], [2.168, 8.672, -3.833], [0.0, 0.0, -2.3], [0.0, 4.336, -2.3], [4.336, 0.0, -2.3], [4.336, 4.336, -2.3], [0.0, 2.168, -0.766], [0.0, 6.504, -0.766], [4.336, 2.168, -0.766], [4.336, 6.504, -0.766], [2.168, 6.504, 0.766], [2.168, 2.168, 0.766], [6.504, 6.504, 0.766], [6.504, 2.168, 0.766], [2.168, 8.672, 2.3], [2.168, 4.336, 2.3], [6.504, 8.672, 2.3], [6.504, 4.336, 2.3], [4.336, 4.336, 3.833], [4.336, 0.0, 3.833], [0.0, 4.336, 3.833], [0.0, 0.0, 3.833], [4.336, 6.504, 5.366], [4.336, 2.168, 5.366], [0.0, 6.504, 5.366], [0.0, 2.168, 5.366], [6.5, 2.16, 6.892], [6.5, 6.51, 6.897], [2.166, 2.141, 6.91], [2.165, 6.534, 6.911], [6.473, 4.333, 8.407], [2.141, 4.337, 8.398], [6.483, 0.004, 8.444], [2.143, 0.002, 8.514], [4.29, 4.338, 9.923], [8.649, 4.336, 9.911], [8.609, 0.012, 10.042], [4.343, 0.009, 10.034], [4.402, 6.45, 11.582], [8.531, 6.438, 11.568], [8.555, 2.247, 11.595], [4.414, 2.238, 11.598], [2.116, 6.238, 13.058], [2.143, 2.629, 13.086], [6.472, 5.829, 13.35], [6.49, 2.911, 13.36], [3.54, 0.05, 13.595], [0.803, 0.061, 13.628], [5.096, 7.238, 15.288], [7.933, 7.228, 15.285], [5.111, 1.521, 15.307], [7.932, 1.554, 15.306], [2.208, 4.418, 15.157], [7.998, 4.386, 15.276], [5.024, 4.395, 15.262], [2.186, 1.542, 15.47], [2.185, 7.24, 15.488], [0.737, 5.796, 17.204], [0.755, 2.994, 17.175], [0.709, 0.056, 17.206], [6.521, 5.799, 17.212], [6.516, 2.999, 17.207], [6.53, 0.043, 17.123], [3.656, 5.804, 17.205], [3.654, 2.987, 17.185], [3.682, 0.054, 17.221], [7.966, 4.402, 19.168], [7.977, 1.516, 19.122], [7.967, 7.268, 19.146], [5.102, 4.399, 19.176], [5.121, 1.504, 19.146], [5.127, 7.293, 19.163], [2.203, 4.404, 19.164], [2.194, 1.493, 19.143], [2.201, 7.292, 19.155], [6.569, 2.954, 21.103], [6.578, 0.068, 21.081], [6.567, 5.834, 21.142], [3.667, 2.906, 21.066], [3.662, 0.05, 21.112], [3.673, 5.865, 21.09], [0.751, 2.948, 21.07], [0.751, 0.073, 21.062], [0.756, 5.848, 21.108]]}}, {"contact_face": "(100)", "contact_strains_percent": [-2.9, -2.9], "area_angstrom2": 37.6, "formula": "Al29Ga14Sb16", "electron_barrier_eV": 0.43, "hole_barrier_eV": 0.11, "interface_energy_J_per_m2": 0.85, "k_mesh": [4, 4, 1], "largest_force_eV_per_angstrom": 0.044, "relaxation_settled": true, "thickest_mixed_layer_angstrom": 0.0, "contact_atoms": 29, "contact_atoms_over_3.6_angstrom_from_the_semiconductors": 23, "structure_from_the_learned_potential": {"lattice_angstrom": [[4.336, 4.336, 0.0], [-4.336, 4.336, 0.0], [-1.323, 0.467, 36.908]], "species": ["Al", "Al", "Al", "Al", "Al", "Al", "Al", "Sb", "Sb", "Ga", "Ga", "Sb", "Sb", "Ga", "Ga", "Sb", "Sb", "Ga", "Ga", "Sb", "Sb", "Ga", "Ga", "Sb", "Sb", "Ga", "Ga", "Sb", "Sb", "Ga", "Ga", "Sb", "Sb", "Ga", "Ga", "Sb", "Sb", "Al", "Al", "Al", "Al", "Al", "Al", "Al", "Al", "Al", "Al", "Al", "Al", "Al", "Al", "Al", "Al", "Al", "Al", "Al", "Al", "Al", "Al"], "cartesian_positions_angstrom": [[-0.376, 0.787, -13.574], [1.315, 6.029, -13.575], [0.381, 3.496, -13.576], [-2.169, 4.307, -13.428], [3.04, 2.576, -13.582], [1.432, 2.102, -11.47], [-1.4, 2.236, -11.482], [-2.167, 4.332, -9.953], [2.169, 4.342, -10.053], [-0.044, 8.607, -8.45], [0.045, 4.405, -8.451], [0.002, 2.169, -6.945], [-0.0, 6.505, -6.86], [-2.168, 2.168, -5.366], [2.168, 2.168, -5.366], [-2.168, 4.336, -3.833], [2.168, 4.336, -3.833], [0.0, 0.0, -2.3], [0.0, 4.336, -2.3], [0.0, 2.168, -0.766], [0.0, 6.504, -0.766], [-2.168, 2.168, 0.766], [2.168, 2.168, 0.766], [-2.168, 4.336, 2.3], [2.168, 4.336, 2.3], [0.0, 0.0, 3.833], [0.0, 4.336, 3.833], [0.0, 2.168, 5.366], [0.0, 6.504, 5.366], [-2.172, 2.207, 6.905], [2.171, 2.126, 6.906], [2.164, 4.334, 8.367], [-2.168, 4.334, 8.511], [4.245, 4.381, 9.983], [0.087, 4.289, 9.99], [-0.004, 2.164, 11.592], [-0.008, 6.504, 11.483], [-2.246, 2.912, 13.013], [-2.104, 5.744, 13.02], [-0.021, 6.507, 14.966], [1.698, 3.026, 15.11], [0.794, 0.378, 15.108], [2.588, 5.642, 15.117], [-0.836, 3.957, 15.102], [-0.023, 2.168, 17.148], [3.439, 3.871, 17.152], [-1.762, 5.636, 17.135], [-2.614, 3.047, 17.148], [0.852, 4.807, 17.153], [2.576, 5.638, 19.235], [1.718, 3.043, 19.219], [0.852, 0.443, 19.223], [-0.022, 6.505, 19.205], [-0.882, 3.893, 19.22], [0.85, 4.774, 21.305], [-0.024, 2.178, 21.302], [3.483, 3.898, 21.289], [-1.784, 5.646, 21.275], [-2.619, 3.037, 21.295]]}, "structure_relaxed_in_r2scan": {"lattice_angstrom": [[4.336, 4.336, 0.0], [-4.336, 4.336, 0.0], [-1.507, 0.395, 37.015]], "species": ["Al", "Al", "Al", "Al", "Al", "Al", "Al", "Sb", "Sb", "Ga", "Ga", "Sb", "Sb", "Ga", "Ga", "Sb", "Sb", "Ga", "Ga", "Sb", "Sb", "Ga", "Ga", "Sb", "Sb", "Ga", "Ga", "Sb", "Sb", "Ga", "Ga", "Sb", "Sb", "Ga", "Ga", "Sb", "Sb", "Al", "Al", "Al", "Al", "Al", "Al", "Al", "Al", "Al", "Al", "Al", "Al", "Al", "Al", "Al", "Al", "Al", "Al", "Al", "Al", "Al", "Al"], "cartesian_positions_angstrom": [[-0.312, 0.802, -13.529], [1.377, 6.107, -13.542], [0.437, 3.538, -13.542], [-2.076, 4.366, -13.315], [3.064, 2.633, -13.491], [1.35, 2.09, -11.38], [-1.361, 2.219, -11.385], [-2.174, 4.318, -9.901], [2.146, 4.319, -10.009], [-0.058, 8.6, -8.415], [0.029, 4.398, -8.403], [-0.003, 2.161, -6.934], [-0.001, 6.505, -6.839], [-2.168, 2.168, -5.366], [2.168, 2.168, -5.366], [-2.168, 4.336, -3.833], [2.168, 4.336, -3.833], [0.0, 0.0, -2.3], [0.0, 4.336, -2.3], [0.0, 2.168, -0.766], [0.0, 6.504, -0.766], [-2.168, 2.168, 0.766], [2.168, 2.168, 0.766], [-2.168, 4.336, 2.3], [2.168, 4.336, 2.3], [0.0, 0.0, 3.833], [0.0, 4.336, 3.833], [0.0, 2.168, 5.366], [0.0, 6.504, 5.366], [-2.167, 2.216, 6.886], [2.173, 2.132, 6.89], [2.192, 4.346, 8.329], [-2.14, 4.34, 8.49], [4.278, 4.383, 9.926], [0.122, 4.302, 9.94], [0.04, 2.171, 11.519], [0.012, 6.518, 11.438], [-2.185, 2.941, 12.883], [-2.096, 5.651, 12.901], [-0.072, 6.506, 14.79], [1.683, 2.997, 15.027], [0.752, 0.376, 15.083], [2.521, 5.66, 15.057], [-0.856, 3.938, 15.068], [-0.074, 2.152, 17.184], [3.395, 3.87, 17.182], [-1.804, 5.622, 17.147], [-2.677, 3.03, 17.16], [0.793, 4.774, 17.18], [2.516, 5.62, 19.286], [1.641, 3.023, 19.274], [0.777, 0.42, 19.281], [-0.085, 6.485, 19.245], [-0.956, 3.896, 19.263], [0.758, 4.752, 21.379], [-0.104, 2.135, 21.399], [3.376, 3.883, 21.357], [-1.856, 5.619, 21.339], [-2.711, 3.023, 21.365]]}}], "notes_on_the_results": {"notes": ["in cell 2 the two interfaces together are rich in the semiconductor's anions, as the search could choose among a face's endings and add atoms; a real contact with fewer to draw on could have another barrier", "the search could add or remove atoms at the chemical potentials given, as if from a reservoir, and the interface energy includes what that gained; had the two crystals been their only source, with pure elements left over, the same cells would give 0.94 J/m², or less if those elements reacted in turn", "the calculated gap is 0.2 to 0.4 eV narrower than the measured one"]}, "run_times": ["structure search with the learned potential PET-MAD, 2 runs (59 to 124 atoms): 216 to 825 s each on 16 vCPUs (AMD EPYC, Intel Xeon).", "r²SCAN relaxation in our DFT code, 2 runs (59 to 124 atoms): 54 to 199 s each on 16 vCPUs (AMD EPYC).", "r²SCAN single point in our DFT code (124 atoms): 423 s on 16 vCPUs (AMD EPYC).", "r²SCAN single point in our DFT code (59 atoms): 24 s on 16 vCPUs (AMD EPYC)."]}